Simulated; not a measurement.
{"formula": "BaCaGeS4", "space_group": "P2_1/m", "property": "effective masses", "method": {"name": "r²SCAN+rVV10 without spin–orbit coupling or phonons, as the bare bands' conductivity masses, averaged over each edge's carriers at 300 K", "program": "The DFT code and BoltzTraP2 26.3.1", "known_error": "In our tests against HSE06 with spin–orbit coupling, r²SCAN's mean masses were 8% off for the electrons of 12 semiconductors and 13% off for the holes of nine, which were mostly too light."}, "notes": ["A carrier's mass is the harmonic mean over directions.", "The distance to the next band is the least at one k-point, among the states within 0.1 eV of the edge.", "Coordinates of k are in the reciprocal axes of the conventional cell.", "The remaining notes are on the crystal's structure and ground state.", "The gap in r²SCAN+rVV10 is typically 20 to 30% too narrow, by our tests."], "structure": {"cell": {"a": 6.6, "b": 6.697, "c": 8.36, "beta": 107.79}, "sites": [["Ba", "2e", 0.2382, 0.25, 0.4342], ["Ca", "2e", 0.27, 0.25, 0.9452], ["Ge", "2e", 0.7217, 0.25, 0.8179], ["S", "2e", 0.9109, 0.25, 0.64], ["S", "2e", 0.9233, 0.25, 0.0789], ["S", "4f", 0.5004, 0.0051, 0.2319]], "relaxed_in": "r²SCAN+rVV10", "starting_structure": "a calculated one, made by putting other elements into a structure from the Materials Project or the Crystallography Open Database and relaxing it with the learned potential PET-OMat"}, "values": {"electron_mass_mₑ": 0.88, "electron_masses_by_direction_mₑ": {"along b": 0.5, "at 4° from the normal to the bc plane": 1.4, "at 4° from c": 1.6}, "electron_density_of_states_mass_mₑ": 0.98, "effective_density_of_conduction_states_at_300_K_per_cm3": 2.4e+19, "conduction_bottom_at": "zone-boundary point k = (0.5, 0, 0)", "distance_to_the_next_conduction_band_eV": 0.07, "hole_mass_mₑ": 0.94, "hole_masses_by_direction_mₑ": {"along b": 0.36, "at 22° from [101]": 3.5, "at 8° from [10−1]": 6.9}, "hole_density_of_states_mass_mₑ": 1.6, "effective_density_of_valence_states_at_300_K_per_cm3": 5.3e+19, "valence_top_at": "Γ", "distance_to_the_next_valence_band_eV": 0.18}, "ground_state": {"method": "r²SCAN+rVV10", "program": "dft", "energy_above_hull_meV_per_atom": 11, "magnetic_order": "none"}, "run_times": {"this_property": ["r²SCAN+rVV10 single point with band energies, 6 runs (14 atoms, 24 k-points): from 9 s (bands at 45 k-points) to 19 s (bands at 320 k-points) on 16 vCPUs, summing to 91 s.", "BoltzTraP2, band interpolation and Boltzmann transport (14 atoms, 6 bands, 537 irreducible k-points): 14 s on 4 vCPUs (Intel Xeon).", "Together these used 25 vCPU-minutes."]}}